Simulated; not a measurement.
{"formula": "V3Ru7", "space_group": "Immm", "property": "relaxed structure and formation energy", "method": {"name": "r²SCAN", "program": "dft", "known_error": "On alloys and other crystals with few anions or none in our tests, it missed measured formation enthalpies by 0.05 eV per atom and volumes by 1.5% on average. Its competing phases and elements may have used any of our builds. Put on one zero, their energies agreed within 0.13 meV per atom in nine of ten, but about one magnetic run in fifty ended in another state."}, "notes": ["A learned potential took the relaxation's first steps, and DFT finished it. No distortion of lower symmetry was looked for, except any that an order of spins or orbitals brings, so the crystal may be unstable against one.", "The hull is built from a list of measured and predicted phases of these elements, in the same method. Most of those were relaxed by a learned potential and then loosely by DFT, which in a few left the potential's cell as it was.", "In our tests the cohesive energies of 22 transition metals missed by 0.4 eV per atom on average, and a compound carries its elements' errors in proportion.", "The states at the Fermi level are averaged over about 0.1 eV.", "A label such as V1 counts that element's sites, in the structure's order.", "The formation energy is relative to bcc V and hcp Ru.", "Our list of phases has no other structure of this formula, so none was compared."], "structure": {"cell": {"a": 4.055, "b": 5.32, "c": 12.464}, "sites": [["V", "2a", 0, 0, 0], ["V", "4j", 0.5, 0, 0.3051], ["Ru", "2d", 0.5, 0, 0.5], ["Ru", "4i", 0, 0, 0.2002], ["Ru", "8l", 0, 0.2513, 0.3935]], "relaxed_in": "r²SCAN", "before_relaxation": {"source": "a calculated one from the Alexandria database", "space_group": "Immm", "cell": {"a": 4.09, "b": 5.363, "c": 12.591}, "sites": [["V", "2a", 0, 0, 0], ["V", "4j", 0.5, 0, 0.3049], ["Ru", "2d", 0.5, 0, 0.5], ["Ru", "4i", 0, 0, 0.2], ["Ru", "8l", 0, 0.2507, 0.3938]]}}, "values": {"formation_energy_eV_per_atom": -0.122, "energy_above_hull_meV_per_atom": 110, "cohesive_energy_eV_per_atom": 5.93, "band_gap_eV": 0.0, "states_at_fermi_level_per_eV_per_atom": 0.85, "unenhanced_sommerfeld_coefficient_mJ_per_K2_per_mol_of_atoms": 2.01, "density_g_per_cm3": 10.62, "volume_Å3_per_atom": 13.45, "magnetic_order": "none", "dimensions_of_bonding": 3, "is_polar": false, "nearest_neighbours_Å": {"V–Ru": 2.41, "Ru–Ru": 2.65}, "neighbours": {"V1": "12 Ru (2 at 2.49, 2 at 2.66 and 8 at 2.76 Å) [cuboctahedron]", "V2": "11 Ru at 2.41 to 2.81 Å", "Ru1": "4 V (2 at 2.43 and 2 at 2.66 Å) and 8 Ru at 2.77 Å [cuboctahedron]", "Ru2": "5 V (2 at 2.41, 1 at 2.49 and 2 at 2.66 Å) and 6 Ru (4 at 2.69 and 2 at 2.76 Å)", "Ru3": "8 Ru at 2.65 to 2.77 Å and 5 V (2 at 2.67, 2 at 2.76 and 1 at 2.81 Å)"}, "shortest_distances_of_other_pairs_Å": {"V–V": 3.6}, "lowest_mixture_of_other_formulas": [{"formula": "V3Ru5", "space_group": "Pbam", "share_of_atoms": 0.8, "formation_energy_eV_per_atom": -0.29, "structure_is_by_analogy": true}, {"formula": "Ru", "share_of_atoms": 0.2}], "energy_above_that_mixture_meV_per_atom": 110}, "notes_on_the_results": {"notes": ["The relaxed crystal is itself among the listed phases, one from Alexandria.", "No lower state came from starting with parallel or opposed spins."]}, "run_times": {"relaxation_and_ground_state": ["The learned potential PET-OMat, first guess at the structure, which DFT may not use (10 atoms): 7 s on 4 vCPUs (Intel Xeon).", "r²SCAN single point, 17 runs (10 atoms): from 7 s (240 k-points, light settings) to 69 s (240 k-points, spin-polarised, light settings) on 4 vCPUs, summing to 7.7 min.", "r²SCAN single point, 3 runs (spin-polarised, light settings): from 8 s to 11 s (both of those: 10 atoms, 240 k-points) on 16 vCPUs (AMD EPYC), summing to 29 s.", "r²SCAN relaxation, 2 runs (10 atoms): 12 s (320 k-points, 6 steps) and 13 s (648 k-points, 4 steps) on 16 vCPUs.", "r²SCAN single point with band energies (10 atoms, 320 k-points, bands at 249 k-points): 21 s on 16 vCPUs (Intel Xeon).", "Together these used 51 vCPU-minutes."]}}